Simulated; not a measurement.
{"formula": "BiIr4S8", "space_group": "C2/m", "property": "relaxed structure and formation energy", "method": {"name": "r²SCAN", "program": "dft", "known_error": "On compounds other than oxides and halides in our tests, it missed measured formation enthalpies by 0.06 eV per atom and volumes by 1.6% on average. Its competing phases and elements may have used one too. Put on one zero, their energies agreed within 0.13 meV per atom in nine of ten, but about one magnetic run in fifty ended in another state."}, "notes": ["A learned potential took the relaxation's first steps, and DFT finished it. No distortion of lower symmetry was looked for, except any that an order of spins or orbitals brings, so the crystal may be unstable against one.", "The values with spin–orbit coupling rest on a further run, with no atom moved. All the others leave it out.", "The hull is built from a list of measured and predicted phases of these elements, in the same method. Most of those were relaxed by a learned potential and then loosely by DFT, which in a few left the potential's cell as it was.", "In our tests the cohesive energies of 22 transition metals missed by 0.4 eV per atom on average, and a compound carries its elements' errors in proportion.", "Without spin–orbit coupling, which lowers free atoms of Tl, Pb, Bi and Po, the cohesive energy is too high.", "The states at the Fermi level are averaged over about 0.1 eV.", "A label such as Ir1 counts that element's sites, in the structure's order.", "The formation energy is relative to rhombohedral Bi, fcc Ir and orthorhombic S₈."], "values": {"formation_energy_eV_per_atom": -0.532, "energy_above_hull_meV_per_atom": 0, "cohesive_energy_eV_per_atom": 4.72, "band_gap_eV": 0.0, "states_at_fermi_level_per_eV_per_atom": 0.04, "unenhanced_sommerfeld_coefficient_mJ_per_K2_per_mol_of_atoms": 0.08, "density_g_per_cm3": 8.65, "volume_Å3_per_atom": 18.24, "magnetic_order": "none", "formation_energy_with_spin_orbit_eV_per_atom": -0.524, "band_gap_with_spin_orbit_eV": 0.0, "states_at_fermi_level_with_spin_orbit_per_eV_per_atom": 0.05, "dimensions_of_bonding": 3, "is_polar": false, "nearest_neighbours_Å": {"Ir–S": 2.27, "Bi–S": 2.85}, "neighbours": {"Bi": "4 S (2 at 2.85 and 2 at 3.03 Å) [BiS₄ square, angles 71 to 109°; 4 more S at 3.47 Å]", "Ir1 and Ir2": "6 S at 2.27 to 2.44 Å [IrS₆ octahedron, angles 81 to 100°]", "S1": "3 Ir (1 at 2.27 and 2 at 2.32 Å) and 1 S at 2.50 Å", "S2": "3 Ir (2 at 2.42 and 1 at 2.44 Å) and 1 Bi at 3.03 Å", "S3": "3 Ir (2 at 2.38 and 1 at 2.40 Å) and 1 Bi at 2.85 Å", "S4": "3 Ir (1 at 2.30 and 2 at 2.35 Å)"}, "shortest_distances_of_other_pairs_Å": {"Bi–Bi": 3.56, "Ir–Ir": 3.56, "Bi–Ir": 3.99}, "lowest_mixture_of_other_formulas": [{"formula": "Ir2S3", "space_group": "Pbcn", "share_of_atoms": 0.385, "formation_energy_eV_per_atom": -0.505, "structure_is_from": "the Materials Project"}, {"formula": "BiIrS3", "space_group": "Pnma", "share_of_atoms": 0.385, "formation_energy_eV_per_atom": -0.474, "structure_is_from": "our own calculations"}, {"formula": "IrS2", "space_group": "Pnma", "share_of_atoms": 0.231, "formation_energy_eV_per_atom": -0.52, "structure_is_from": "the Materials Project"}], "energy_above_that_mixture_meV_per_atom": -35}, "structure": {"cell": {"a": 15.509, "b": 3.562, "c": 10.868, "beta": 127.84}, "sites": [["Bi", "2a", 0, 0, 0], ["Ir", "4i", 0.1593, 0, 0.8189], ["Ir", "4i", 0.3684, 0, 0.5364], ["S", "4i", 0.1006, 0, 0.569], ["S", "4i", 0.1691, 0, 0.3517], ["S", "4i", 0.2124, 0, 0.078], ["S", "4i", 0.4573, 0, 0.232]], "relaxed_in": "r²SCAN", "before_relaxation": {"source": "a guess, made by putting other elements into another crystal's structure, and relaxing or resizing it with learned potentials", "space_group": "C2", "cell": {"a": 15.441, "b": 3.58, "c": 10.788, "beta": 127.29}, "sites": [["Bi", "2a", 0, 0, 0], ["Ir", "4c", 0.1309, 0.5518, 0.4622], ["Ir", "4c", 0.1591, 0.0555, 0.8187], ["S", "4c", 0.0429, 0.5571, 0.7698], ["S", "4c", 0.0989, 0.0529, 0.5671], ["S", "4c", 0.1698, 0.0495, 0.3514], ["S", "4c", 0.2121, 0.0538, 0.0784]]}}, "notes_on_the_results": {"notes": ["The crystal's relaxation began in space group C2 with 13 atoms in the primitive cell, and ended within 0.03 Å of the higher symmetry of space group C2/m.", "Through its 4 S, Bi shares corners with 12 Ir. Through its 6 S, each Ir shares edges with 4 Ir, and corners with 3 Bi and 4 Ir (Ir–S–Ir 118 to 122°).", "No other structure of this formula was found to lie lower.", "No lower state came from starting with parallel spins."]}, "run_times": {"relaxation_and_ground_state": ["The learned potential PET-MAD, first guess at the structure, which DFT may not use (13 atoms): 13 s on 4 vCPUs (AMD EPYC).", "r²SCAN single point, 2 runs (13 atoms): 16 s (160 k-points, light settings) and 23 s (48 k-points, spin-polarised) on 4 vCPUs (AMD EPYC).", "r²SCAN single point, 3 runs (13 atoms): from 11 s (400 k-points) to 12 s (160 k-points, spin-polarised, light settings) on 16 vCPUs (AMD EPYC), summing to 34 s.", "r²SCAN relaxation, 2 runs (13 atoms, 192 k-points): 25 s (6 steps) and 31 s (7 steps) on 16 vCPUs (AMD EPYC).", "r²SCAN single point with band energies (13 atoms, 216 k-points, bands at 270 k-points): 21 s on 16 vCPUs (AMD EPYC).", "r²SCAN single point with density of states (13 atoms, 81 k-points, 648-point k-mesh for the density of states): 13 s on 16 vCPUs (AMD EPYC).", "r²SCAN+SOC single point with density of states (13 atoms, 81 k-points, 648-point k-mesh for the density of states): 64 s on 16 vCPUs (AMD EPYC).", "Together these used 54 vCPU-minutes."]}}